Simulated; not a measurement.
{"formula": "CoIrSn4", "space_group": "P4/mmm", "property": "plasma frequency and Fermi velocity", "method": {"name": "r²SCAN", "program": "The DFT code and BoltzTraP2 26.3.1", "known_error": "In our tests on 28 metals, its plasma frequencies missed the measured ones by 13% in the median and were mostly too high, most of all in the magnets Fe and FeSn, at 1.7 and 2.6 times the measured."}, "notes": ["BoltzTraP2 interpolated the bands from 2640 irreducible k-points. The sums over the Fermi surface are at 300 K, without spin–orbit coupling. The plasma frequency is Drude's, unscreened. All electrons are taken to have one mean free path λ, which isn't calculated. Correlations that make electrons heavier are left out.", "The remaining notes are on the crystal's structure and ground state.", "r²SCAN puts the magnetic metals Cr, Fe and Co too low in energy beside many of their compounds, so one that has been made can seem unstable, most of all where that element is among its competing phases. r²SCAN puts grey tin, the reference for Sn, about 0.1 eV per atom too far below white tin, the metal (against the real difference in Mehl et al., arXiv:2010.07168). So a metal's formation energy can be about 0.1 eV too high for each Sn atom, as our fit to measured intermetallics also finds, with a wide scatter. That changes its energy above the hull only where elemental Sn is a competing phase."], "structure": {"cell": {"a": 4.413, "c": 6.301}, "sites": [["Co", "1a", 0, 0, 0], ["Ir", "1d", 0.5, 0.5, 0.5], ["Sn", "4i", 0, 0.5, 0.24]], "relaxed_in": "r²SCAN", "starting_structure": "a calculated one from the Open Quantum Materials Database"}, "values": {"plasma_frequency_eV": 4.81, "rms_fermi_velocity_1e5_m_per_s": 6.48, "resistivity_times_mean_free_path_1e-16_ohm_m2": 14.4, "lowest_plasma_frequency_eV": 4.11, "highest_plasma_frequency_eV": 5.13, "resistivity_times_mean_free_path_along_best_axis_1e-16_ohm_m2": 13.0, "resistivity_times_mean_free_path_along_worst_axis_1e-16_ohm_m2": 18.6}, "ground_state": {"method": "r²SCAN", "program": "dft", "energy_above_hull_meV_per_atom": 41, "magnetic_order": "none"}, "notes_on_the_results": {"notes": ["The plasma frequency is 5.13 eV in the ab plane and 4.11 along c, with a root mean square of 4.81. On their own k-mesh, these sums have 0.43 states per eV and atom at the Fermi level.", "The resistivity times λ is 13.0 × 10⁻¹⁶ Ω m² in the ab plane and 18.6 along c, with a harmonic mean of 14.4."]}, "run_times": {"this_property": ["r²SCAN single point with band energies, 2 runs (6 atoms, 392 k-points): 9 s (bands at 72 k-points) and 10 s (bands at 168 k-points) on 4 vCPUs (Intel Xeon).", "r²SCAN single point with band energies, 8 runs (6 atoms, 392 k-points): from 7 s (bands at 396 k-points) to 16 s (bands at 1,320 k-points) on 16 vCPUs (AMD EPYC), summing to 90 s.", "BoltzTraP2, band interpolation and Boltzmann transport, 5 runs (6 atoms): from 5 s (6 bands, 72 irreducible k-points) to 47 s (6 bands, 2,640 irreducible k-points) on 4 vCPUs (AMD EPYC), summing to 76 s.", "Together these used 30 vCPU-minutes."]}}